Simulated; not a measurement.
{"formula": "YMnPaO6", "space_group": "P312", "property": "band gap", "method": {"name": "HSE06, without phonons or spin–orbit coupling, but for the values that name the coupling", "program": "dft", "known_error": "In our tests on 44 magnetic insulators of 3d metals, HSE06 missed the measured gap, mostly an edge of absorption, by 0.7 eV on average, and was usually too wide."}, "notes": ["Whether the gap is direct is judged in the zone of the magnetic cell, which is twice as large as the crystal's primitive cell and folds its bands.", "Excitations within a partly filled d shell can absorb light far below this gap.", "That is with the moments along c, and is only an estimate, since a magnet's band edges may be other states in the two methods.", "The remaining notes are on the crystal's structure and ground state.", "Few compounds of Pa have been made, so a missing competing phase is likelier than usual.", "r²SCAN+U can choose the wrong magnetic order, or give one to a crystal that really has none."], "values": {"band_gap_eV": 3.21, "gap_type": "indirect", "least_direct_gap_eV": 3.29, "band_gap_with_spin_orbit_eV": 3.18, "sizes_of_the_largest_moments_within_atomic_spheres_μB": {"Mn": 2.67}}, "structure": {"cell": {"a": 5.286, "c": 4.756}, "sites": [["Y", "1a", 0, 0, 0], ["Mn", "1c", "1/3", "2/3", 0], ["Pa", "1f", "2/3", "1/3", 0.5], ["O", "6l", 0.0249, 0.3773, 0.232]], "relaxed_in": "r²SCAN+U (U = 1.7 eV on Mn)", "starting_structure": "a calculated one from the Alexandria database"}, "ground_state": {"method": "r²SCAN+U", "program": "dft", "energy_above_hull_meV_per_atom": 192, "band_gap_eV": 2.07, "band_gap_with_spin_orbit_eV": 2.04, "magnetic_order": "antiferromagnetic"}, "notes_on_the_results": {"notes": ["The gap with spin–orbit coupling is HSE06's, less the 0.03 eV that the coupling takes from the gap in r²SCAN+U on this structure."]}, "run_times": {"this_property": ["HSE06 single point with band energies (18 atoms, 48 k-points, bands at 4 k-points, spin-polarised): 1.7 min on 16 vCPUs (AMD EPYC)."]}}